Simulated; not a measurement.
{"title": "Later ligand exchange, on hydroxylated hexagonal La₂O₃(0001), with 10.0 OH per nm²: first Ta(NMe₂)₅ binds at O–H and loses NMe₂ as HNMe₂; and in this step the grafted group loses NMe₂ as HNMe₂ to another O–H", "sort": "later ligand exchange", "process": "Steps of this sort occur in a precursor's half-cycle of atomic layer deposition. These molecules and this surface are one of many combinations that were calculated for comparison, and need not be a working process.", "equation": "O–H* + O–Ta(NMe₂)₄* → (O)₂Ta(NMe₂)₃* + HNMe₂", "notation": "A star marks what is bound to the surface. The atoms before a grafted atom count the surface's hydrogens that its ligands have taken, and it may be bonded to more. NMe₂ is dimethylamido.", "surface": "hydroxylated hexagonal La₂O₃(0001), with 10.0 OH per nm², carrying the product of O–H* + Ta(NMe₂)₅ → O–Ta(NMe₂)₄* + HNMe₂. Its Ta atom is bonded to one O of the face's own", "molecules": ["Ta(NMe₂)₅, pentakis(dimethylamido)tantalum (PDMAT)", "HNMe₂, dimethylamine"], "series": [{"series": "on several surfaces: first Ta(NMe₂)₅ binds at X–H and loses NMe₂ as HNMe₂; and in this step the grafted group loses NMe₂ as HNMe₂ to another X–H", "what_changes": "the surface", "here": "hydroxylated hexagonal La₂O₃(0001), with 10.0 OH per nm²"}, {"series": "on hydroxylated hexagonal La₂O₃(0001), with 10.0 OH per nm²: first TaL₅ binds at O–H and loses L as HL; and in this step the grafted group loses L as HL to another O–H", "what_changes": "the ligand L", "here": "NMe₂"}, {"series": "on hydroxylated hexagonal La₂O₃(0001), with 10.0 OH per nm²: Ta(NMe₂)₅ loses one NMe₂ after another, the first as it arrives from the gas", "what_changes": "the number of ligands already lost", "here": 1}], "method": {"slab": "The slab was cut from the bulk crystal, with 2 layers of five planes, of which the lowest is held. Water was split on it, at places that were sought with the learned potential PET-MAD and ranked in r²SCAN+rVV10. Its top layer is an oxyhydroxide, with one OH in twelve buried. Its back is bare and relaxed. The cell has r²SCAN+rVV10's own lattice constants. The ending has many forms. This is the lowest that a search found in this cell, and an adsorbate may bring about a lower one. For this record DFT relaxed all but the 45 held atoms of the slab's 144 (La₃₆TaC₈H₃₅N₄O₆₀), in a periodic cell of 11.79 by 11.79 Å at 120° (1.20 nm²) that is 30 Å high.", "dft": "Plane-wave PAW DFT in our DFT code, with a cutoff of 540 eV (around which the plane waves fade out), the Γ point alone, Gaussian smearing of 0.01 eV and a dipole correction. Each gas is one molecule in a box, at the same cutoff. Structures were converged on r²SCAN+rVV10's own forces, to 0.03 eV/Å unless a doubt says otherwise, by our optimiser, in which a learned potential only chooses the next point. Each energy is then a single point with a search for lower electronic states, magnetic ones included. The values in HSE06-D3(BJ), rev-vdW-DF2, RPBE and ωB97M-V are such single points on r²SCAN+rVV10's structures, and not those methods' own minima or saddles. RPBE has no dispersion term, so can put a state that dispersion binds, as it does a large adsorbed molecule, far too high.", "search": "Paths were searched with the potential PET-MAD (PET-MAD-S 1.6, learned from r²SCAN without spin), with D3(BJ) added. From 33 choices of reacting atoms it relaxed 224 poses with the bonds half made, tried to climb from 32 of them to saddles, and drove the bonds from 20 other starts, and found 43 paths, repeats included. The choices were of these sorts: at an OH bonded to three La, with that group's own hydrogen; at an OH bonded to two La, with that group's own hydrogen; at an OH bonded to three La, with the proton of a neighbour, an OH bonded to two La; at an OH bonded to three La, with the proton of a neighbour, an OH bonded to three La; at an OH bonded to two La, with the proton of a neighbour, an OH bonded to three La. A second learned potential made 189 further searches for saddles. The path that is given began as the second potential's proposal. 7 of the lowest paths were then tried in DFT. The record gives one that runs downhill from the gas if there is one, and otherwise the lowest, preferring those without side reactions. Each saddle has a negative curvature in DFT, and was followed down on both sides. A lower path, or another reaction altogether, may exist.", "zero_point_terms": "They are harmonic, from the vibrations of 16 atoms at and around the reacting bonds, with all the others held. Each is for r²SCAN+rVV10's own states, and needn't suit a method whose value is between others. None is given for a value whose free molecule isn't wholly among those atoms.", "warnings": "The optimiser's points go through the program's interface for dynamics, which can warn of a trajectory's energy whenever the search jumps to an unrelated structure. A real change of electronic state at a given structure shows against its single point, and is then listed as a doubt."}, "known_errors": ["This sort of step missed our check against measurements. Against 4 measured apparent activation energies, of silanes with silica's OH and of water with Al–CH₃, with zero-point terms added, r²SCAN+rVV10 was off by 0.27 eV on average (31% of their mean size), and too low in 2. On the same structures the error was 0.26 eV (30%) in HSE06-D3(BJ), 0.28 eV (33%) in rev-vdW-DF2, 0.48 eV (56%) in RPBE. Of 5 differences over 0.3 eV between those cases, r²SCAN+rVV10 had the right sign in 3, and was off by 0.45 eV (55%) on average. One reference was measured in supercritical CO₂, and one is our slope through two measured rates. No barrier of a metal precursor, or on a nitride, was checked. As a rough test of energies, one molecule's ligand exchanges in r²SCAN+rVV10 released this share of a whole cycle's measured heat, which includes the film's condensation: 72% for Al₂O₃.", "In 97 random steps of this kind, searched with one potential, a second search with twice the tries found a path more than 0.1 eV lower, or one with no barrier, in 16, where barriers averaged 0.9 eV. Three slower ones hadn't ended, and neither search can find a mechanism that wasn't among its routes.", "On our structures, mostly of non-metals, VASP's single points repeated 133 of r²SCAN+rVV10's barriers to 0.008 eV on average (1% of their mean size), and 159 reaction energies to 0.012 eV (1%). A finer k-mesh moved such values by under 0.01 eV on average (under 1%), and by 0.17 eV at most.", "Energies are electronic ones, extrapolated to no smearing, with no zero-point, thermal or entropy terms and no spin–orbit coupling. They hold for this slab and coverage, and the slab's size wasn't varied for this case."], "doubts": ["Some of these results are doubtful; see the notes after them."], "reacting_bonds": {"site_and_mechanism": "at an OH bonded to three La, with the proton of a neighbour, an OH bonded to three La", "bonds_to_form": ["H95–N128", "Ta108–O89"], "bonds_to_break": ["O92–H95"], "pairs_that_the_search_drew_together": ["H98–O92"], "bonds_free_to_break_or_stay": ["Ta108–N128", "O89–H98"]}, "outcome": "Two saddles were found on the path. The path's largest rise is from the surface before the step to the products apart.", "values": [{"quantity": "barrier", "definition": "The energy of saddle 1 less that of the surface before the step. It's the path's largest rise from a minimum to a later saddle. The path itself starts 0.19 eV above the latter, and no barrier between those two was calculated. In ωB97M-V, another of the path's saddles or minima gives a larger value, which is the one given.", "eV": {"r²SCAN+rVV10": 0.28, "HSE06-D3(BJ)": 0.33, "rev-vdW-DF2": 0.3, "RPBE": 0.54, "ωB97M-V": 0.42}, "agreement": "The slab's 4 methods with dispersion span 0.14 eV, or 50% of r²SCAN+rVV10's value.", "zero_point_term_to_add_eV": {"r²SCAN+rVV10": 0.0}}, {"quantity": "reverse barrier, out of an earlier well", "definition": "The energy of saddle 1 less that of intermediate 1. It's the largest such rise on the way back from the path's end. In rev-vdW-DF2 and RPBE, another of the path's saddles or minima gives a larger value, which is the one given. Intermediate 1 comes before the step's own change is complete, and from the path's end back to it the largest rise is only 0.08 eV in r²SCAN+rVV10.", "eV": {"r²SCAN+rVV10": 0.22, "HSE06-D3(BJ)": 0.25, "rev-vdW-DF2": 0.24, "RPBE": 0.41, "ωB97M-V": 0.18}, "agreement": "The slab's 4 methods with dispersion span 0.07 eV, or 32% of r²SCAN+rVV10's value.", "zero_point_term_to_add_eV": {"r²SCAN+rVV10": -0.04}}, {"quantity": "largest rise", "definition": "Each method's own largest rise from one state to a later one, between the reactants and the products, among the states that it calculated. In r²SCAN+rVV10 it's from the surface before the step to the products apart.", "eV": {"r²SCAN+rVV10": 1.12, "HSE06-D3(BJ)": 1.09, "rev-vdW-DF2": 0.88, "RPBE": 0.54, "ωB97M-V": 1.33}, "agreement": "The slab's 4 methods with dispersion span 0.45 eV, or 40% of r²SCAN+rVV10's value."}, {"quantity": "reaction energy", "definition": "The energy of the products apart less that of the surface before the step. It's negative where the step releases energy. The surface after was relaxed from this path's end, and may not be in its lowest form.", "eV": {"r²SCAN+rVV10": 1.12, "HSE06-D3(BJ)": 1.09, "rev-vdW-DF2": 0.88, "RPBE": -0.2, "ωB97M-V": 1.33}, "agreement": "The slab's 4 methods with dispersion agree on the sign, and span 0.45 eV, or 40% of r²SCAN+rVV10's value. RPBE, without dispersion, has the opposite sign to r²SCAN+rVV10."}, {"quantity": "reaction energy to the lowest product found", "definition": "The same equation's energy, to the lowest product of a separate search over sites and conformers, which a learned potential proposed and DFT relaxed. No path to that product was calculated. This case's series take this value. Its route or site, before it relaxed: with the Ta set on two O of the face's, in a search over the places beside its anchor. In it O88 is bonded to Ta108, La76, La80 and La74; Ta108 is bonded to O101, O88, N137, N110, O93 and N119.", "eV": {"r²SCAN+rVV10": -0.46, "HSE06-D3(BJ)": -0.42, "rev-vdW-DF2": -0.46, "RPBE": -1.03, "ωB97M-V": -0.5}, "agreement": "The slab's 4 methods with dispersion agree on the sign, and span 0.08 eV, or 17% of r²SCAN+rVV10's value. RPBE, without dispersion, has the same sign as r²SCAN+rVV10."}, {"quantity": "reaction energy before anything leaves", "definition": "The energy of the path's end less that of the surface before the step.", "eV": {"r²SCAN+rVV10": 0.14, "HSE06-D3(BJ)": 0.17, "rev-vdW-DF2": 0.05, "RPBE": 0.13, "ωB97M-V": 0.3}, "agreement": "The slab's 4 methods with dispersion agree on the sign, and span 0.25 eV, or 179% of r²SCAN+rVV10's value. RPBE, without dispersion, has the same sign as r²SCAN+rVV10.", "zero_point_term_to_add_eV": {"r²SCAN+rVV10": 0.07}}, {"quantity": "desorption energy of what leaves", "definition": "The energy of the products apart less that of the path's end. It includes the surface's relaxation afterwards, and no barrier to it was searched for.", "eV": {"r²SCAN+rVV10": 0.99, "HSE06-D3(BJ)": 0.92, "rev-vdW-DF2": 0.83, "RPBE": -0.34, "ωB97M-V": 1.03}, "agreement": "The slab's 4 methods with dispersion agree on the sign, and span 0.20 eV, or 20% of r²SCAN+rVV10's value. RPBE, without dispersion, has the opposite sign to r²SCAN+rVV10."}], "rate_constants": {"about": "log₁₀ of rates in s⁻¹ over one saddle at one site, by harmonic transition-state theory. Each takes its method's energies, and r²SCAN+rVV10's quantum vibrations of the atoms that the zero-point terms cover, with those under 50 cm⁻¹ raised to that. The spread is that of the methods with dispersion. It isn't the whole error, since tunnelling, other paths, anharmonic motion and the other atoms' entropy are left out. None is given where a barrier is too low for the theory, or from a molecule that the method binds by under 3kT. They haven't been checked against measurements, and aren't rates of growth or etching.", "tables": [{"of": "From the surface before the step over saddle 1. In ωB97M-V another saddle or minimum gives a larger rise, so there the step is probably slower. The products lie above this saddle, so the whole step can be far slower.", "rates": [{"celsius": 100, "log10_per_second": {"r²SCAN+rVV10": 8.8, "HSE06-D3(BJ)": 8.1, "rev-vdW-DF2": 8.5, "RPBE": 5.2, "ωB97M-V": 8.1}, "spread_in_decades": 0.7}, {"celsius": 200, "log10_per_second": {"r²SCAN+rVV10": 9.6, "HSE06-D3(BJ)": 9.0, "rev-vdW-DF2": 9.4, "RPBE": 6.8, "ωB97M-V": 9.0}, "spread_in_decades": 0.6}, {"celsius": 300, "log10_per_second": {"r²SCAN+rVV10": 10.1, "HSE06-D3(BJ)": 9.6, "rev-vdW-DF2": 9.9, "RPBE": 7.8, "ωB97M-V": 9.6}, "spread_in_decades": 0.5}, {"celsius": 400, "log10_per_second": {"r²SCAN+rVV10": 10.5, "HSE06-D3(BJ)": 10.1, "rev-vdW-DF2": 10.3, "RPBE": 8.5, "ωB97M-V": 10.1}, "spread_in_decades": 0.4}]}, {"of": "Backwards from intermediate 1 over saddle 1. In RPBE another saddle or minimum gives a larger rise, so there the step is probably slower.", "rates": [{"celsius": 100, "log10_per_second": {"r²SCAN+rVV10": 10.5, "HSE06-D3(BJ)": 10.2, "rev-vdW-DF2": 10.4, "RPBE": null, "ωB97M-V": 11.1}, "spread_in_decades": 0.9}, {"celsius": 200, "log10_per_second": {"r²SCAN+rVV10": 11.1, "HSE06-D3(BJ)": 10.9, "rev-vdW-DF2": 11.1, "RPBE": null, "ωB97M-V": 11.6}, "spread_in_decades": 0.7}, {"celsius": 300, "log10_per_second": {"r²SCAN+rVV10": 11.6, "HSE06-D3(BJ)": 11.3, "rev-vdW-DF2": 11.5, "RPBE": null, "ωB97M-V": 11.9}, "spread_in_decades": 0.6}, {"celsius": 400, "log10_per_second": {"r²SCAN+rVV10": 11.9, "HSE06-D3(BJ)": 11.7, "rev-vdW-DF2": 11.8, "RPBE": null, "ωB97M-V": 12.2}, "spread_in_decades": 0.5}]}]}, "states": {"about": "All of these are r²SCAN+rVV10's, unless a key names another method. An atom's number is its place in the cell, and a bonded neighbour is any atom within about 1.3 times the sum of the covalent radii, which at a saddle can be a mere contact. Energies count from the surface before the step, with any arriving gas far away. An imaginary wavenumber is from DFT's curvature along a direction that the optimiser's model gave, so its size is a lower limit. Stiff vibrations are the harmonic ones above 1300 cm⁻¹, of the atoms around the reacting bonds alone. A slab's gap and edges are those of the whole thin slab at its k-points, surface states and underside included, so they aren't the material's own. Where a molecule has no bound empty level, its LUMO is a state of its box. The dipole is the whole cell's, and is positive where its positive end is on top.", "in_order": [{"state": "the surface before the step", "is": "a minimum", "energy_eV": 0.0, "lengths_Å": {"H95–N128": 3.45, "Ta108–O89": 3.77, "O92–H95": 0.96, "H98–O92": 2.78, "Ta108–N128": 2.02, "O89–H98": 0.98}, "stiff_vibrations_per_cm": [3448, 3846], "bonded_neighbours_Å": {"O89": "H98 0.98, La75 2.42, La80 2.54, La77 2.55", "O92": "H95 0.96, La73 2.37, La80 2.77, La77 2.77", "H95": "O92 0.96", "H98": "O89 0.98", "Ta108": "O101 1.81, N128 2.02, N137 2.05, N110 2.09, N119 2.12", "N128": "C127 1.44, C129 1.45, Ta108 2.02"}, "bader_charges_e": {"O89": -1.33, "O92": -1.31, "H95": 0.55, "H98": 0.57, "Ta108": 2.7, "N128": -1.23}, "gap_eV": {"r²SCAN+rVV10": 3.35, "HSE06-D3(BJ)": 4.01}, "band_edges_from_the_vacuum_eV": {"r²SCAN+rVV10": {"highest_filled": -4.32, "lowest_empty": -0.97}, "HSE06-D3(BJ)": {"highest_filled": -4.92, "lowest_empty": -0.91}}, "dipole_e_Å": 0.64}, {"state": "the path's start", "is": "a minimum", "energy_eV": 0.19, "lengths_Å": {"H95–N128": 2.1, "Ta108–O89": 3.41, "O92–H95": 0.97, "H98–O92": 2.46, "Ta108–N128": 2.14, "O89–H98": 0.97}}, {"state": "saddle 1", "is": "a saddle", "energy_eV": 0.28, "lengths_Å": {"H95–N128": 1.92, "Ta108–O89": 2.85, "O92–H95": 0.98, "H98–O92": 2.74, "Ta108–N128": 2.14, "O89–H98": 0.96}, "angles_deg": {"O92–H95–N128": 174, "Ta108–N128–H95": 112, "N128–Ta108–O89": 76, "H98–O89–Ta108": 76}, "imaginary_wavenumber_per_cm": 88, "stiff_vibrations_per_cm": [3433, 3786], "bonded_neighbours_Å": {"O89": "H98 0.96, La75 2.44, La80 2.72, La77 2.83", "O92": "H95 0.98, La73 2.37, La80 2.63, La77 2.69", "H95": "O92 0.98", "H98": "O89 0.96", "Ta108": "O101 1.83, N110 2.01, N119 2.05, N137 2.12, N128 2.14", "N128": "C127 1.45, C129 1.45, Ta108 2.14"}, "bader_charges_e": {"O89": -1.31, "O92": -1.35, "H95": 0.58, "H98": 0.55, "Ta108": 2.72, "N128": -1.23}, "gap_eV": {"r²SCAN+rVV10": 3.24, "HSE06-D3(BJ)": 3.88}, "dipole_e_Å": 0.61}, {"state": "intermediate 1", "is": "a minimum", "energy_eV": 0.05, "lengths_Å": {"H95–N128": 1.79, "Ta108–O89": 2.21, "O92–H95": 0.99, "H98–O92": 3.34, "Ta108–N128": 2.15, "O89–H98": 0.97}, "stiff_vibrations_per_cm": [3158, 3598], "bonded_neighbours_Å": {"O89": "H98 0.97, Ta108 2.21, La75 2.48, La77 3.01", "O92": "H95 0.99, La73 2.40, La80 2.53, La77 2.61", "H95": "O92 0.99", "H98": "O89 0.97", "Ta108": "O101 1.89, O89 2.21, N110 2.03, N119 2.08, N128 2.15, N137 2.16", "N128": "C127 1.45, C129 1.45, Ta108 2.15"}, "bader_charges_e": {"O89": -1.31, "O92": -1.36, "H95": 0.59, "H98": 0.57, "Ta108": 2.78, "N128": -1.22}, "gap_eV": {"r²SCAN+rVV10": 2.99, "HSE06-D3(BJ)": 3.66}, "dipole_e_Å": 0.31, "other_bonds_since_the_reactants": "La80–O89 parted"}, {"state": "saddle 2", "is": "a saddle", "energy_eV": 0.21, "lengths_Å": {"H95–N128": 1.27, "Ta108–O89": 2.18, "O92–H95": 1.23, "H98–O92": 3.29, "Ta108–N128": 2.28, "O89–H98": 0.97}, "angles_deg": {"O92–H95–N128": 174, "Ta108–N128–H95": 106, "N128–Ta108–O89": 79, "H98–O89–Ta108": 116}, "imaginary_wavenumber_per_cm": 716, "stiff_vibrations_per_cm": [1453, 1552, 3614], "bonded_neighbours_Å": {"O89": "H98 0.97, Ta108 2.18, La75 2.47", "O92": "H95 1.23, La73 2.37, La80 2.45, La77 2.51", "H95": "O92 1.23, N128 1.27", "H98": "O89 0.97", "Ta108": "O101 1.87, O89 2.18, N110 2.04, N119 2.07, N137 2.11, N128 2.28", "N128": "H95 1.27, C127 1.46, C129 1.46, Ta108 2.28"}, "bader_charges_e": {"O89": -1.3, "O92": -1.36, "H95": 0.55, "H98": 0.58, "Ta108": 2.79, "N128": -1.19}, "gap_eV": {"r²SCAN+rVV10": 3.07, "HSE06-D3(BJ)": 3.75}, "dipole_e_Å": 0.53, "other_bonds_since_the_reactants": "La77–O89 and La80–O89 parted"}, {"state": "the path's end", "is": "a minimum", "energy_eV": 0.14, "lengths_Å": {"H95–N128": 1.07, "Ta108–O89": 2.15, "O92–H95": 1.57, "H98–O92": 3.34, "Ta108–N128": 2.37, "O89–H98": 0.97}, "stiff_vibrations_per_cm": [1398, 1598, 2463, 3607], "bonded_neighbours_Å": {"O89": "H98 0.97, Ta108 2.15, La75 2.48", "O92": "La73 2.34, La80 2.39, La77 2.44", "H95": "N128 1.07", "H98": "O89 0.97", "Ta108": "O101 1.86, O89 2.15, N110 2.04, N119 2.07, N137 2.08, N128 2.37", "N128": "H95 1.07, C127 1.47, C129 1.47, Ta108 2.37"}, "bader_charges_e": {"O89": -1.3, "O92": -1.36, "H95": 0.5, "H98": 0.58, "Ta108": 2.79, "N128": -1.17}, "gap_eV": {"r²SCAN+rVV10": 3.21, "HSE06-D3(BJ)": 3.92}, "dipole_e_Å": 0.68, "other_bonds_since_the_reactants": "La77–O89 and La80–O89 parted"}, {"state": "the surface after the step", "is": "a minimum", "lengths_Å": {"Ta108–O89": 2.02, "H98–O92": 3.45, "O89–H98": 0.99}, "stiff_vibrations_per_cm": [3269], "bonded_neighbours_Å": {"O89": "H98 0.99, Ta108 2.02, La75 2.55", "O92": "La73 2.31, La80 2.35, La77 2.38", "H98": "O89 0.99", "Ta108": "O101 1.89, O89 2.02, N110 1.97, N137 2.01, N119 2.07"}, "bader_charges_e": {"O89": -1.31, "O92": -1.35, "H98": 0.62, "Ta108": 2.74}, "gap_eV": {"r²SCAN+rVV10": 3.52, "HSE06-D3(BJ)": 4.19}, "band_edges_from_the_vacuum_eV": {"r²SCAN+rVV10": {"highest_filled": -4.43, "lowest_empty": -0.91}, "HSE06-D3(BJ)": {"highest_filled": -5.05, "lowest_empty": -0.86}}, "dipole_e_Å": 0.8, "other_bonds_since_the_reactants": "La77–O89 and La80–O89 parted"}, {"state": "the leaving gas", "is": "a molecule of C₂H₇N", "lengths_Å": {"H95–N128": 1.01}, "stiff_vibrations_per_cm": [1477, 3517], "bonded_neighbours_Å": {"H95": "N128 1.01", "N128": "H95 1.01, C129 1.45, C127 1.45"}, "bader_charges_e": {"H95": 0.34, "N128": -1.03}, "homo_lumo_gap_eV": {"r²SCAN+rVV10": 5.15, "HSE06-D3(BJ)": 5.6}}]}, "structures": {"about": "Positions in Å of the reacting groups and the atoms that hold them, with the vacuum along +z. The slab is periodic in its plane, so two bonded atoms may be printed a cell apart. The minima and saddles are r²SCAN+rVV10's.", "the path's start": "La73 -3.72 4.73 15.83; La75 -3.91 11.55 15.74; La77 -5.89 7.81 15.73; La80 -2.04 8.02 15.96; O89 -4.16 9.36 16.81; O92 -3.91 6.62 17.25; H95 -3.76 7.05 18.11; H98 -4.09 9.03 17.72; O101 -1.44 9.80 17.81; Ta108 -2.14 10.11 19.45; N110 -0.66 9.69 20.74; N119 -3.99 10.85 19.87; C127 -2.24 7.07 19.99; N128 -3.09 8.22 19.72; C129 -4.39 7.96 20.32; H130 -2.73 6.12 19.70; H131 -1.97 6.99 21.05; H132 -1.32 7.13 19.41; H133 -4.35 7.91 21.42; H134 -5.10 8.74 20.05; H135 -4.80 7.00 19.98; N137 -1.53 12.14 19.62", "saddle 1": "La73 -3.74 4.76 15.81; La75 -3.97 11.50 15.67; La77 -5.87 7.81 15.71; La80 -2.01 8.02 15.99; O89 -4.03 9.49 17.06; O92 -3.92 6.67 17.18; H95 -3.71 7.15 18.01; H98 -4.57 9.26 17.82; O101 -1.34 9.73 17.77; Ta108 -2.33 9.94 19.30; N110 -0.88 9.59 20.65; N119 -4.20 10.62 19.79; C127 -2.26 6.90 20.03; N128 -3.14 7.99 19.64; C129 -4.47 7.67 20.10; H130 -2.65 5.93 19.69; H131 -2.14 6.84 21.13; H132 -1.26 7.02 19.61; H133 -4.53 7.61 21.20; H134 -5.20 8.42 19.77; H135 -4.80 6.69 19.72; N137 -1.81 11.99 19.52", "saddle 2": "La73 -3.74 4.80 15.89; La75 -4.00 11.48 15.62; La77 -5.86 7.78 15.74; La80 -1.99 8.00 15.90; O89 -4.16 9.89 17.51; O92 -3.88 6.89 17.01; H95 -3.71 7.39 18.12; H98 -5.10 9.85 17.73; O101 -1.63 9.71 17.70; Ta108 -2.76 9.92 19.17; N110 -1.35 9.38 20.54; N119 -4.50 10.59 20.06; C127 -2.75 6.75 19.90; N128 -3.58 7.79 19.32; C129 -4.96 7.60 19.77; H130 -3.22 5.76 19.76; H131 -2.58 6.90 20.97; H132 -1.78 6.72 19.40; H133 -5.05 7.64 20.86; H134 -5.61 8.38 19.35; H135 -5.33 6.62 19.44; N137 -2.08 11.90 19.45", "the path's end": "La73 -3.73 4.82 15.88; La75 -3.99 11.46 15.63; La77 -5.85 7.77 15.76; La80 -1.98 7.99 15.96; O89 -4.11 9.99 17.62; O92 -3.88 6.92 16.92; H95 -3.67 7.55 18.34; H98 -5.06 9.92 17.81; O101 -1.59 9.75 17.77; Ta108 -2.69 10.03 19.24; N110 -1.32 9.44 20.62; N119 -4.42 10.66 20.19; C127 -2.74 6.77 19.96; N128 -3.57 7.83 19.37; C129 -4.94 7.70 19.88; H130 -3.24 5.80 19.88; H131 -2.53 6.98 21.01; H132 -1.80 6.71 19.41; H133 -4.97 7.82 20.96; H134 -5.58 8.46 19.43; H135 -5.34 6.71 19.62; N137 -2.00 11.98 19.50"}, "notes_on_the_results": {"doubts": ["This path's product lies 1.6 eV above the lowest that was found in r²SCAN+rVV10, so the rise to it is this path's alone, and the step's may be far lower."]}, "run_times": ["search for the lowest product with the learned potential PET-MAD and D3(BJ), 2 runs (144 to 154 atoms): 783 to 882 s each on 16 vCPUs (AMD EPYC).", "first guesses at the step's saddles with the learned potential PET-MAD and D3(BJ), 2 runs (144 to 154 atoms): 1,025 to 1,342 s each on 16 vCPUs (AMD EPYC, Intel Xeon).", "relaxations with a learned potential, and not DFT, 2 runs (134 to 144 atoms): 31 to 42 s each on one shared H100.", "checks of the proposed structures with the learned potential PET-MAD and D3(BJ), 3 runs (144 to 154 atoms): 112 to 401 s each on 8 vCPUs (AMD EPYC).", "r²SCAN+rVV10 relaxation in our DFT code, with the learned potential PET-MAD choosing the steps, 15 runs (108 to 144 atoms): 58 to 331 s each on 16 vCPUs (AMD EPYC, Intel Xeon).", "r²SCAN+rVV10 single point in our DFT code, with a search for lower electronic states, 20 runs (108 to 144 atoms): 65 to 337 s each on 16 vCPUs (AMD EPYC, AMD EPYC 9755, Intel Xeon, Intel Xeon 6975P-C, Intel Xeon Platinum 8124M).", "r²SCAN+rVV10 relaxation of a molecule in our DFT code, with the learned potential PET-MAD choosing the steps (46 atoms): 52 s on 16 vCPUs (AMD EPYC).", "r²SCAN+rVV10 single point of a molecule in our DFT code, with a search for lower electronic states (46 atoms): 48 s on 16 vCPUs (AMD EPYC).", "relaxations with the learned potential PET-MAD and D3(BJ), 2 runs (134 to 144 atoms): 160 to 312 s each on 16 vCPUs (AMD EPYC).", "search for the step's paths with the learned potential PET-MAD and D3(BJ) (144 atoms): 9,445 s on 16 vCPUs (AMD EPYC).", "searches for saddles and their ends with a learned potential, and not DFT, 3 runs (144 atoms): 16 to 232 s each on one shared H100.", "turning groups about their bonds, with no energies: 5 s on 4 vCPUs (AMD EPYC).", "r²SCAN+rVV10 search for saddles and their ends in our DFT code, with the learned potential PET-MAD choosing the steps (144 atoms): 3,594 s on 16 vCPUs (Intel Xeon).", "r²SCAN+rVV10 relaxation of a molecule in our DFT code, with the learned potential PET-MAD choosing the steps, 2 runs (10 atoms): 19 to 26 s each on 8 vCPUs (AMD EPYC).", "r²SCAN+rVV10 single point of a molecule in our DFT code, with a search for lower electronic states, 2 runs (10 atoms): 22 to 25 s each on 8 vCPUs (AMD EPYC).", "rev-vdW-DF2 single point in our DFT code, with a search for lower electronic states, 3 runs (134 to 144 atoms): 59 to 139 s each on 16 vCPUs (AMD EPYC, Intel Xeon).", "RPBE single point in our DFT code, with a search for lower electronic states, 3 runs (134 to 144 atoms): 66 to 149 s each on 16 vCPUs (Intel Xeon).", "HSE06-D3(BJ) single point in our DFT code, with a search for lower electronic states, 3 runs (134 to 144 atoms): 17 to 23 s each on one H100.", "ωB97M-V single point in our DFT code, with a search for lower electronic states, 3 runs (134 to 144 atoms): 39 to 44 s each on one H100.", "rev-vdW-DF2 single point of a molecule in our DFT code, with a search for lower electronic states (10 atoms): 42 s on 8 vCPUs (Intel Xeon).", "RPBE single point of a molecule in our DFT code, with a search for lower electronic states (10 atoms): 23 s on 8 vCPUs (Intel Xeon).", "HSE06-D3(BJ) single point of a molecule in our DFT code, with a search for lower electronic states (10 atoms): 47 s on 8 vCPUs (Intel Xeon).", "ωB97M-V single point of a molecule in our DFT code, with a search for lower electronic states (10 atoms): 84 s on 8 vCPUs (Intel Xeon).", "rev-vdW-DF2 single points on 4 structures in our DFT code, with a search for lower electronic states (144 atoms): 585 s on 16 vCPUs (Intel Xeon).", "RPBE single points on 4 structures in our DFT code, with a search for lower electronic states (144 atoms): 316 s on 16 vCPUs (Intel Xeon 6975P-C).", "HSE06-D3(BJ) single points on 4 structures in our DFT code, with a search for lower electronic states (144 atoms): 65 s on one H100.", "ωB97M-V single points on 4 structures in our DFT code, with a search for lower electronic states (144 atoms): 144 s on one H100.", "r²SCAN+rVV10 force constants by finite differences in our DFT code, 6 runs (134 to 144 atoms): 1,423 to 2,074 s each on 16 vCPUs (Intel Xeon, Intel Xeon 6975P-C).", "r²SCAN+rVV10 force constants by finite differences in our DFT code (10 atoms): 234 s on 8 vCPUs (Intel Xeon)."]}